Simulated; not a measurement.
{"formula": "PbSe", "space_group": "Fm-3m", "property": "a dopant's or impurity's charge states, levels and formation energy", "of": {"defect": "W on Pb's site"}, "series": ["Guests on Pb's site in PbSe (Fm-3m)", "W on Pb's site in different crystals"], "results": {"r²SCAN+rVV10": {"method": {"name": "r²SCAN+rVV10 supercell at one k-point, searched from several starting structures in PBEsol, corrected for its size, and set against HSE06's band edges, with the energies of the states that are stable or nearly so from a larger supercell of 128 atoms at four k-points", "program": "VASP 6.6.1 for the supercells and the alignment of the band edges, and our DFT code for the host's permittivities, gap in HSE06 and competing phases, with our own scripts for the search, the relaxations and the size correction", "known_error": "As it's run here, against 33 measured levels of 4d and 5d metals on a site (21 in Si or Ge), this method was 0.18 eV off on average, or 14% of the gap (35% at worst), and mostly too high, where guessing mid-gap is 26% off. Any that it didn't find in the gap (5) count as at its edge. That passed our mark. For impurities of all sorts it missed our pass mark in Ge, since it lacked over a fifth of the levels and it often mistook the change from one guest to another: 29 levels were 24% of the gap off on average, and mostly too high. The tests of the method as it's run here weren't blind: the calculation, and our rules for which values count, were refined after results on those cases had been seen, though nothing was fitted to them. Formation energies were checked only for 8 interstitial 3d metals in Si, and were 0.43 eV (16%) from measured ones on average, and mostly too low.", "formation_energies": "They are VASP's, all lowered by 0.07 eV, which is our DFT code's difference from it on single points at a charge of +2, each with its own elements. That is because VASP's PAW files here are lighter."}, "values": {"host_band_gap_in_HSE06_eV": 0.72, "stable_charges": [4, 3, 2, 1, 0], "further_charges_may_be_stable": true, "transition_levels": [{"charges": "+4/+3", "above_valence_band_eV": 0.26, "below_conduction_band_eV": 0.46}, {"charges": "+3/+2", "above_valence_band_eV": 0.26, "below_conduction_band_eV": 0.46}, {"charges": "+2/+1", "above_valence_band_eV": 0.4, "below_conduction_band_eV": 0.32}, {"charges": "+1/0", "above_valence_band_eV": null, "below_conduction_band_eV": null}], "formation_energy_with_fermi_level_at_valence_band_top_eV": {"+4": 1.02, "+3": 1.28, "+2": 1.54, "+1": 1.95, "0": null}, "formation_energy_with_fermi_level_in_mid_gap_eV": 2.26, "growth_for_these_energies": {"favours_the_defect": "most", "chemical_potentials_from_elements_at_0_K_eV": {"W": 0.0, "Pb": -0.41}, "in_equilibrium_with": ["elemental W", "solid WSe₂ from the Materials Project"]}, "unpaired_electrons": {"+4": 0, "+3": 1, "+2": 2, "+1": 3}, "capture_of_a_carrier": {"check_of_the_relaxation_energy": {"method": "r²SCAN+rVV10 in VASP, on its own structures, corrected for each cell's size", "in_the_first_supercell_at_one_k_point_eV": 0.2, "in_128_atoms_with_four_k_points_eV": 0.17}, "charge_before": 1, "captures": "hole", "zero_phonon_line_eV": 0.4, "relaxation_energy_eV": 0.2, "mean_phonon_energy_meV": 16, "huang_rhys_factor": 12.5, "classical_barrier_to_nonradiative_capture_eV": 0.05, "emission_peak_if_radiative_eV": null, "emission_width_at_300_K_eV": null}}, "bader_charges": {"method": "Bader's partition of r²SCAN+rVV10's density in our DFT code, on VASP's structures and spins, in units of e. They are usually much smaller than formal charges.", "by_the_cell's_charge": {"+4": {"guest": 1.6, "atom_that_it_replaces": 0.96, "nearest_neighbours": [{"element": "Se", "count": 6, "mean_charge": -0.8, "in_the_perfect_crystal": -0.96}]}, "+3": {"guest": 1.52, "atom_that_it_replaces": 0.96, "nearest_neighbours": [{"element": "Se", "count": 6, "mean_charge": -0.84, "in_the_perfect_crystal": -0.96}]}, "+2": {"guest": 1.41, "atom_that_it_replaces": 0.96, "nearest_neighbours": [{"element": "Se", "count": 6, "mean_charge": -0.88, "in_the_perfect_crystal": -0.96}]}, "+1": {"guest": 1.26, "atom_that_it_replaces": 0.96, "nearest_neighbours": [{"element": "Se", "count": 6, "mean_charge": -0.92, "in_the_perfect_crystal": -0.96}]}}}, "second_code": {"method": "Our DFT code repeated the stable states in r²SCAN+rVV10 as single points on VASP's structures and spins, with its own PAW files and its own energies of the elements. It then searched each for a lower electronic state, with the spin free and the atoms held. The structures, the band edges, any change in a larger supercell and any hydrogen-like estimate are taken from the first calculation, so those aren't checked.", "levels_above_valence_band": {"(+4/+3)": {"VASP_eV": 0.26, "dft_eV": 0.26, "difference_as_percent_of_the_gap": -0.4}, "(+3/+2)": {"VASP_eV": 0.26, "dft_eV": 0.26, "difference_as_percent_of_the_gap": -0.4}, "(+2/+1)": {"VASP_eV": 0.4, "dft_eV": 0.4, "difference_as_percent_of_the_gap": -0.6}}, "formation_energy_from_the_elements_in_mid_gap": {"VASP_eV": 2.75, "dft_eV": 2.68, "difference_as_percent": -2.5}, "search_by_charge": {"+4": "It found no state more than 0.05 eV lower.", "+3": "It found no state more than 0.05 eV lower.", "+2": "It found no state more than 0.05 eV lower.", "+1": "It found no state more than 0.05 eV lower."}}, "g0w0": {"method": "Our DFT code ran G₀W₀ from r²SCAN, without spin–orbit coupling, on the host's own cell, with a k-mesh of 4×4×4, and on the defect's closed shells, with the supercell's 54 sites and one k-point. A closed shell's quasiparticle gives the level with the atoms held, and our own code corrects that for the cell's size, taking its charge as a point. VASP's energy of the relaxation that follows is added where an electron leaves, and subtracted where one arrives. A level that takes several electrons at once is the mean of its steps. These levels weren't converged in the cell's size or checked against measurements, and a d or f level can depend strongly on the functional from which G₀W₀ starts.", "host's_gap_eV": 0.86, "levels": {"(+4/+3)": {"r²SCAN+rVV10's_level_as_percent_of_HSE06's_gap": 36, "G₀W₀'s_level_above_its_valence_band_eV": 0.48, "as_percent_of_its_gap": 56, "steps": [{"from_charge": 4, "to_charge": 3, "G₀W₀'s_level_with_the_atoms_held_eV": 0.59, "r²SCAN+rVV10's_relaxation_energy_eV": 0.14, "change_in_a_larger_supercell_eV": 0.03}]}}}}, "HSE06": {"method": {"name": "HSE06 supercell at one k-point, with the atoms relaxed from where r²SCAN+rVV10 left them after a search in PBEsol, and corrected for its size, with r²SCAN+rVV10's changes of energy in a larger supercell of 128 atoms at four k-points", "program": "Our DFT code, after the semilocal runs in VASP 6.6.1, with our own scripts for the search, the relaxations and the size correction", "known_error": "As it's run here, against 33 measured levels of 4d and 5d metals on a site (21 in Si or Ge), this method was 0.12 eV off on average, or 10% of the gap (32% at worst), and mostly too high, where guessing mid-gap is 26% off. Any that it didn't find in the gap (6) count as at its edge. That passed our mark. For impurities of all sorts it missed our pass mark in Ge, since it lacked over a fifth of the levels and it often mistook the change from one guest to another: 30 levels were 24% of the gap off on average, and mostly too high. The tests of the method as it's run here weren't blind: the calculation, and our rules for which values count, were refined after results on those cases had been seen, though nothing was fitted to them."}, "values": {"host_band_gap_eV": 0.72, "stable_charges": [4, 3, 2, 1, 0], "further_charges_may_be_stable": true, "transition_levels": [{"charges": "+4/+3", "above_valence_band_eV": 0.13, "below_conduction_band_eV": 0.59}, {"charges": "+3/+2", "above_valence_band_eV": 0.15, "below_conduction_band_eV": 0.57}, {"charges": "+2/+1", "above_valence_band_eV": 0.34, "below_conduction_band_eV": 0.38}, {"charges": "+1/0", "above_valence_band_eV": null, "below_conduction_band_eV": null}]}}, "DD-RSH-CAM": {"method": {"name": "DD-RSH-CAM supercell at one k-point, with the atoms relaxed from where r²SCAN+rVV10 left them after a search in PBEsol, and corrected for its size, with r²SCAN+rVV10's changes of energy in a larger supercell of 128 atoms at four k-points", "program": "Our DFT code, after the semilocal runs in VASP 6.6.1, with our own scripts for the search, the relaxations and the size correction", "known_error": "As it's run here, against 31 measured levels of 4d and 5d metals on a site (21 in Si or Ge), this method was 0.17 eV off on average, or 13% of the gap (32% at worst), and mostly too high, where guessing mid-gap is 25% off. Any that it didn't find in the gap (6) count as at its edge. That passed our mark. It gave no value for 2 more. For impurities of all sorts it missed our pass mark in Ge, since it lacked over a fifth of the levels and it often mistook the change from one guest to another: 30 levels were 23% of the gap off on average, and mostly too high. The tests of the method as it's run here weren't blind: the calculation, and our rules for which values count, were refined after results on those cases had been seen, though nothing was fitted to them."}, "values": {"host_band_gap_eV": 0.54, "stable_charges": [4, 3, 2, 1, 0], "further_charges_may_be_stable": true, "transition_levels": [{"charges": "+4/+3", "above_valence_band_eV": 0.01, "below_conduction_band_eV": 0.52}, {"charges": "+3/+2", "above_valence_band_eV": 0.02, "below_conduction_band_eV": 0.52}, {"charges": "+2/+1", "above_valence_band_eV": 0.17, "below_conduction_band_eV": 0.37}, {"charges": "+1/0", "above_valence_band_eV": null, "below_conduction_band_eV": null}], "capture_of_a_carrier": {"check_of_the_relaxation_energy": {"method": "r²SCAN+rVV10 in VASP, on its own structures, corrected for each cell's size", "in_the_first_supercell_at_one_k_point_eV": 0.22, "in_128_atoms_with_four_k_points_eV": 0.17}, "charge_before": 2, "captures": "electron", "zero_phonon_line_eV": 0.37, "relaxation_energy_eV": 0.22, "mean_phonon_energy_meV": 17, "huang_rhys_factor": 13.1, "classical_barrier_to_nonradiative_capture_eV": 0.02, "emission_peak_if_radiative_eV": null, "emission_width_at_300_K_eV": null}}}}, "formation_energy_from_the_elements_in_mid_gap": {"about": "The guest comes from its element at 0 K, and any atom that it replaces returns to its own, so no compound limits their chemical potentials. The Fermi level is in the middle of HSE06's gap, and each method has its own lowest charge there. The elements have r²SCAN's structures and magnetic orders in each method, but for weak moments and moves worth under 0.05 eV, and any change that r²SCAN found in a larger supercell is added in each. Unless it's noted otherwise, the r²SCAN and rev-vdW-DF2 values are VASP's, shifted by our DFT code's difference from it on single points in r²SCAN. The HSE06 value comes from the same code and supercells as its levels, with no dispersion forces. The rev-vdW-DF2 value comes from single points in VASP on r²SCAN's structures and spins, at each charge within 0.5 eV of the lowest in r²SCAN. HSE06's and rev-vdW-DF2's formation energies haven't been checked against measurements. The charge in mid-gap is +2 in r²SCAN+rVV10, +4 in rev-vdW-DF2.", "r²SCAN+rVV10": {"program": "VASP, shifted towards our DFT code", "charge": 2, "energy_eV": 2.68}, "HSE06": {"no_value": "It isn't settled in this method."}, "rev-vdW-DF2": {"program": "VASP, shifted towards our DFT code", "charge": 4, "energy_eV": 2.52}, "agreement": {"on_the_sign": "they agree", "spread_eV": 0.16, "spread_as_percent_of_the_mean_size": 6}}, "explaining_quantities": {"about": "These are for the first supercell, and the charges that came out stable, except those whose energy is only an estimate. Each functional relaxes from the last one's structure, and stops once it's predicted to gain under 8 meV more (16 in r²SCAN, after its first step), so distances may be a few hundredths of an Å off its own minimum, or still the last one's. One k-point can split bonds that should be equal, by as much as 6% for a soft centre in a narrow gap, and so a splitting of that size doesn't show a real distortion. A guest's move off its site may be false too. Orbitals are Kohn–Sham ones at the supercell's one k-point, which misses the band edges, and count from that functional's own valence-band top with no correction for the cell's charge, so they aren't transition levels. The nearest atoms needn't all be bonded.", "host_band_edges_on_r²SCAN+rVV10's_structure_with_the_mean_potentials_aligned": {"r²SCAN+rVV10": {"valence_band_top_eV": 0.0, "conduction_band_bottom_eV": 0.57}, "HSE06": {"valence_band_top_eV": -0.12, "conduction_band_bottom_eV": 0.6}}, "host_static_permittivity_in_r²SCAN_principal_values": [215.4, 215.4, 215.4], "r²SCAN+rVV10": {"moments_and_shares": "within VASP's atomic spheres", "nearest_atoms_of_the_replaced_atom_Å": {"Se": [3.07, 3.07, 3.07, 3.07, 3.07, 3.07]}, "by_charge": {"+4": {"nearest_atoms_Å": {"Se": [2.53, 2.53, 2.58, 2.58, 2.59, 2.6]}, "guest_off_its_site_Å": 0.02, "largest_move_of_a_host_atom_Å": 0.56, "the_cell's_moment_μB": 0, "highest_filled_orbital": {"eV": -0.48, "percent_on_the_guest": 6}, "lowest_empty_orbital": {"eV": 0.38, "percent_on_the_guest": 66}}, "+3": {"nearest_atoms_Å": {"Se": [2.58, 2.58, 2.58, 2.6, 2.6, 2.61]}, "guest_off_its_site_Å": 0.06, "largest_move_of_a_host_atom_Å": 0.51, "the_cell's_moment_μB": 1, "moment_on_the_guest_μB": 1.03, "highest_filled_orbital": {"eV": 0.0, "percent_on_the_guest": 56}, "lowest_empty_orbital": {"eV": 0.36, "percent_on_the_guest": 59}}, "+2": {"nearest_atoms_Å": {"Se": [2.61, 2.61, 2.62, 2.62, 2.63, 2.69]}, "guest_off_its_site_Å": 0.05, "largest_move_of_a_host_atom_Å": 0.49, "the_cell's_moment_μB": 2, "moment_on_the_guest_μB": 1.77, "highest_filled_orbital": {"eV": 0.08, "percent_on_the_guest": 50}, "lowest_empty_orbital": {"eV": 0.46, "percent_on_the_guest": 61}}, "+1": {"nearest_atoms_Å": {"Se": [2.64, 2.68, 2.68, 2.69, 2.73, 2.73]}, "guest_off_its_site_Å": 0.05, "largest_move_of_a_host_atom_Å": 0.45, "the_cell's_moment_μB": 3, "moment_on_the_guest_μB": 2.46, "highest_filled_orbital": {"eV": 0.23, "percent_on_the_guest": 58}, "lowest_empty_orbital": {"eV": 0.94, "percent_on_the_guest": 7}}}}, "HSE06": {"moments_and_shares": "Hirshfeld's and Voronoi's, in our DFT code", "nearest_atoms_of_the_replaced_atom_Å": {"Se": [3.07, 3.07, 3.07, 3.07, 3.07, 3.07]}, "by_charge": {"+4": {"nearest_atoms_Å": {"Se": [2.5, 2.5, 2.57, 2.57, 2.58, 2.58]}, "guest_off_its_site_Å": 0.01, "largest_move_of_a_host_atom_Å": 0.58, "the_cell's_moment_μB": 0, "highest_filled_orbital": {"eV": -0.53, "percent_on_the_guest": 3}, "lowest_empty_orbital": {"eV": 0.71, "percent_on_the_guest": 47}}, "+3": {"nearest_atoms_Å": {"Se": [2.57, 2.57, 2.58, 2.58, 2.6, 2.61]}, "guest_off_its_site_Å": 0.01, "largest_move_of_a_host_atom_Å": 0.5, "the_cell's_moment_μB": 1, "moment_on_the_guest_μB": 0.98, "highest_filled_orbital": {"eV": -0.22, "percent_on_the_guest": 32}, "lowest_empty_orbital": {"eV": 0.62, "percent_on_the_guest": 44}}, "+2": {"nearest_atoms_Å": {"Se": [2.6, 2.6, 2.61, 2.61, 2.61, 2.66]}, "guest_off_its_site_Å": 0.04, "largest_move_of_a_host_atom_Å": 0.49, "the_cell's_moment_μB": 2, "moment_on_the_guest_μB": 1.66, "highest_filled_orbital": {"eV": -0.07, "percent_on_the_guest": 26}, "lowest_empty_orbital": {"eV": 0.81, "percent_on_the_guest": 46}}, "+1": {"nearest_atoms_Å": {"Se": [2.63, 2.66, 2.66, 2.67, 2.71, 2.71]}, "guest_off_its_site_Å": 0.05, "largest_move_of_a_host_atom_Å": 0.46, "the_cell's_moment_μB": 3, "moment_on_the_guest_μB": 2.38, "highest_filled_orbital": {"eV": 0.04, "percent_on_the_guest": 34}, "lowest_empty_orbital": {"eV": 1.12, "percent_on_the_guest": 2}}}}, "DD-RSH-CAM": {"moments_and_shares": "Hirshfeld's and Voronoi's, in our DFT code", "nearest_atoms_of_the_replaced_atom_Å": {"Se": [3.07, 3.07, 3.07, 3.07, 3.07, 3.07]}, "by_charge": {"+4": {"nearest_atoms_Å": {"Se": [2.51, 2.51, 2.57, 2.57, 2.58, 2.58]}, "guest_off_its_site_Å": 0.01, "largest_move_of_a_host_atom_Å": 0.57, "the_cell's_moment_μB": 0, "highest_filled_orbital": {"eV": -0.57, "percent_on_the_guest": 4}, "lowest_empty_orbital": {"eV": 0.58, "percent_on_the_guest": 46}}, "+3": {"nearest_atoms_Å": {"Se": [2.58, 2.58, 2.59, 2.59, 2.61, 2.61]}, "guest_off_its_site_Å": 0.01, "largest_move_of_a_host_atom_Å": 0.49, "the_cell's_moment_μB": 1, "moment_on_the_guest_μB": 1.15, "highest_filled_orbital": {"eV": -0.36, "percent_on_the_guest": 30}, "lowest_empty_orbital": {"eV": 0.41, "percent_on_the_guest": 38}}, "+2": {"nearest_atoms_Å": {"Se": [2.61, 2.61, 2.61, 2.62, 2.62, 2.66]}, "guest_off_its_site_Å": 0.04, "largest_move_of_a_host_atom_Å": 0.49, "the_cell's_moment_μB": 2, "moment_on_the_guest_μB": 1.73, "highest_filled_orbital": {"eV": -0.18, "percent_on_the_guest": 21}, "lowest_empty_orbital": {"eV": 0.58, "percent_on_the_guest": 42}}, "+1": {"nearest_atoms_Å": {"Se": [2.63, 2.66, 2.67, 2.67, 2.71, 2.71]}, "guest_off_its_site_Å": 0.05, "largest_move_of_a_host_atom_Å": 0.46, "the_cell's_moment_μB": 3, "moment_on_the_guest_μB": 2.39, "highest_filled_orbital": {"eV": -0.1, "percent_on_the_guest": 27}, "lowest_empty_orbital": {"eV": 0.94, "percent_on_the_guest": 2}}}}}, "structure": {"host": {"relaxed_in": "r²SCAN+rVV10", "relaxed_by": "our DFT code", "cell": {"a": 6.141}, "sites": [["Pb", "4a", 0, 0, 0], ["Se", "4b", 0.5, 0.5, 0.5]], "starting_structure": "a measured one from the Crystallography Open Database"}, "defect_in_r²SCAN+rVV10": {"supercell_vectors_Å": [[9.211, 0.0, -9.211], [0.0, 9.211, -9.211], [9.211, 9.211, 0.0]], "the_16_nearest_atoms_from_the_guest_by_charge_Å": {"+4": [["Se", 0.01, -2.53, -0.01], ["Se", 0.0, 2.53, -0.02], ["Se", -2.58, 0.02, 0.0], ["Se", -0.02, 0.02, 2.58], ["Se", 2.59, 0.02, -0.04], ["Se", 0.03, 0.02, -2.6], ["Pb", -3.08, -3.04, 0.0], ["Pb", 0.01, -3.05, 3.1], ["Pb", 0.01, -3.05, -3.1], ["Pb", 3.08, 0.02, 3.06], ["Pb", -3.08, 0.02, -3.08], ["Pb", 3.11, -3.05, -0.01], ["Pb", 0.0, 3.07, 3.1], ["Pb", 3.11, 3.08, -0.01], ["Pb", -3.11, 3.09, -0.01], ["Pb", -3.11, 0.02, 3.1]], "+3": [["Se", -2.58, 0.01, 0.04], ["Se", 0.02, 2.58, 0.01], ["Se", 0.02, -2.58, 0.01], ["Se", 0.04, 0.0, -2.59], ["Se", 2.6, 0.01, -0.01], ["Se", -0.01, 0.01, 2.61], ["Pb", -2.99, -3.06, 0.07], ["Pb", -3.02, 0.01, -3.03], ["Pb", 0.07, -3.06, -2.99], ["Pb", -2.99, 3.1, 0.07], ["Pb", 0.07, 3.09, -2.99], ["Pb", 0.07, -3.05, 3.15], ["Pb", 3.15, -3.05, 0.06], ["Pb", -3.05, 0.02, 3.16], ["Pb", 3.11, 0.02, 3.1], ["Pb", 0.07, 3.08, 3.13]], "+2": [["Se", -0.01, 0.0, 2.61], ["Se", 2.61, 0.0, -0.01], ["Se", -2.62, -0.01, 0.03], ["Se", 0.03, 0.0, -2.62], ["Se", 0.01, 2.63, 0.01], ["Se", 0.0, -2.69, 0.0], ["Pb", -3.01, 0.03, -3.01], ["Pb", 0.06, -3.06, -2.99], ["Pb", -2.99, -3.06, 0.06], ["Pb", -2.97, 3.11, 0.06], ["Pb", 0.06, 3.12, -2.97], ["Pb", 0.07, -3.04, 3.13], ["Pb", 3.13, -3.05, 0.06], ["Pb", -3.04, 0.03, 3.14], ["Pb", 3.15, 0.03, -3.04], ["Pb", 0.06, 3.11, 3.09]], "+1": [["Se", -0.01, 2.64, -0.01], ["Se", 2.68, 0.01, 0.01], ["Se", 0.01, 0.01, 2.68], ["Se", -0.01, -2.69, -0.01], ["Se", -2.73, 0.0, -0.02], ["Se", -0.02, 0.0, -2.73], ["Pb", 0.06, -3.04, -2.98], ["Pb", -2.98, -3.04, 0.06], ["Pb", -3.02, 0.02, -3.03], ["Pb", -2.96, 3.1, 0.06], ["Pb", 0.06, 3.1, -2.96], ["Pb", -3.0, 0.03, 3.12], ["Pb", 3.12, 0.03, -3.0], ["Pb", 0.08, -3.02, 3.14], ["Pb", 3.14, -3.02, 0.08], ["Pb", 0.08, 3.09, 3.11]]}}}, "notes": {"on all the methods": ["Charges from +4 to 0 were calculated, in a supercell of 54 atoms whose images lie 13.0 Å apart. There, at one mean-value k-point, away from Γ, VASP relaxed 60 defect structures with PBEsol, and then, with r²SCAN+rVV10, the best at each charge that the defect held. A relaxation stops, often at its first step in the second functional, once it is predicted to gain under 4 meV more in the first or 8 meV in the second (16 after its first step), and that gain is counted. One that runs out of steps may have up to 50 meV left. The size correction (after Kumagai and Oba) uses a static permittivity of over 200. Of the structures in PBEsol, 40 began from random distortions, at charges of +4, +3, +2 and +1. Where PBEsol left other forms near the best there, the lowest few were relaxed in r²SCAN+rVV10 too. That stage found no clearly lower state that is counted.", "Only the nearest neighbours are listed, so longer bonds may be left out.", "Every value leaves out spin–orbit coupling, which in r²SCAN+rVV10 narrows the host's gap by 0.54 eV (95%). It is strong in the 5d shell of W, so any level or spin that involves that shell is less sure.", "The host was relaxed with its symmetry kept. On a coarser k-mesh that both codes took, VASP's gap with the supercell's PAW files differs from our DFT code's in HSE06 by +0.020 eV (+2.7%), and in DD-RSH-CAM by +0.061 eV (+11.4%). The conduction-band bottom is set by our DFT code's gap, so depths below it from VASP's cells would change by as much against VASP's own.", "DD-RSH-CAM's share of exact exchange comes from the electronic permittivity in r²SCAN, and wasn't made self-consistent. Fitted to the screening in the random-phase approximation on r²SCAN's bands, its inverse range is 1.19 Å⁻¹.", "Spin–orbit coupling closes the host's gap in r²SCAN, or nearly does, and may invert its bands, so that gap's change may understate how far the edges move.", "The search can still miss a lower structure. In 91 settled defects of a random sample, twelve further random starting structures at each charge that they held lowered the least energy at some Fermi level by over 0.1 eV in 11, in r²SCAN's first supercell. The median of those falls was 0.4 eV (17% of the gap), and the largest 1.9 eV. Counting unstable charges too, 27 of 424 states fell by over 0.1 eV. This record's values include no such further random structures.", "To scale any error here, 0.1 eV is 14% of this crystal's gap in HSE06. The tests and other runs of ours that the methods' notes cite mostly used earlier builds of the programs."], "on r²SCAN+rVV10": ["Aligned by the mean electrostatic potential, HSE06's valence-band top lies 0.12 eV below r²SCAN+rVV10's, and its conduction-band bottom 0.03 eV above r²SCAN+rVV10's, whose gap is 0.57 eV with the supercell's settings. Unless it is said below, a deep level stays put while those edges move, so its depth changes by that edge's shift.", "With r²SCAN+rVV10, VASP also relaxed the states that are stable or nearly so in a larger supercell, of 128 atoms whose images lie 17.4 Å apart, and corrected them likewise. That changed their energies by +0.06 eV at +4, +0.08 eV at +3, +0.06 eV at +3 with the electron trapped, +0.07 eV at +2 and +0.06 eV at +1. In that cell they and the perfect crystal were last relaxed with four k-points in place of one, which by itself changed their energies by up to 0.07 eV, except that a state with a trapped or a widely spread carrier kept one, and takes that change from a state without it. The results include those changes, while the structures and the relaxation that follows a capture are the first cell's. Any other charge takes the change of the nearest one that was repeated without a trapped carrier. Counting from the valence-band top, the first cell alone gave (+4/+3) at 0.23 eV; (+3/+2) at 0.28 eV; (+2/+1) at 0.41 eV; (+1/0) not settled.", "The level (+1/0) isn't given: a further electron may well be held like the one before it, but this method can't show how deeply. It isn't known whether the defect can turn negative.", "At a charge of +4, it has 6 Se at 2.53 to 2.60 Å, where Pb had 6 Se at 3.07 Å. At a charge of +3, with one unpaired electron and 84% of the atoms' spin on one W, it has 6 Se at 2.58 to 2.61 Å, where Pb had 6 Se at 3.07 Å. At a charge of +2, with two unpaired electrons and 86% of the atoms' spin on one W, it has 6 Se at 2.61 to 2.69 Å, where Pb had 6 Se at 3.07 Å. At a charge of +1, with three unpaired electrons and 92% of the atoms' spin on one W, it has 6 Se at 2.64 to 2.73 Å, where Pb had 6 Se at 3.07 Å.", "At a charge of +1 the defect can capture a hole from the valence-band top, which frees 0.40 eV. The atoms then move, by 3.2 amu^½ Å in mass-weighted distance, and give 0.20 eV to phonons, so the emission peaks at 0.20 eV. Of that relaxation, 0.07 eV is the correction for the cell's size, mostly for the ions' polarisation beyond it. The motion and its forces are only those within the cell. By the forces that set off that motion, the phonons' mean energy is 16 meV, and so the Huang–Rhys factor is 13. That makes the band 0.13 eV wide at half its height in the cold, and 0.24 eV at 300 K. The two states' parabolas cross 0.05 eV up, which is the classical barrier to capture without light. Any error in HSE06's gap passes into these energies. Stiff modes rule the phonons' mean energy, so the Huang–Rhys factor is a lower bound. This isn't the light of a transition within W's own d or f shells, which wasn't calculated. By these energies so much of what the capture frees goes to phonons that it would hardly give light, so its peak and width are only for information. In our tests of an earlier version of this method in GaN, emission peaks were 0.15 to 0.9 eV too low, or 4 to 26% of its gap.", "Where W has a partly filled d or f shell, its levels are less sure, since r²SCAN misplaces such a shell. At a charge of 0 a state with two unpaired electrons lay lowest in PBEsol, but had some of its charge in a band. So the one that was kept, with no unpaired electrons, may be an excited state, and that charge more stable than it seems. That near the valence-band top, and at so high a charge, (+4/+3) and (+3/+2) may not lie in the gap at all, given the error of the correction for the cell's size.", "These further numbers aren't settled. By r²SCAN+rVV10's own states, at +4, +3, +2, +1 and 0, (+1/0) lies 1.48 eV inside the conduction band. A carrier in a wide orbital is counted from its band edge there, and moves with it from r²SCAN to HSE06. The energy of so spread an electron depends on the cell. At its one k-point, the perfect crystal's lowest empty level lies 0.33 eV above the conduction-band bottom.", "These numbers aren't settled, and are only for information. With the Fermi level at the valence-band top, the formation energy came out at 2.67 eV or less at a charge of 0. A bound isn't a run's energy, but that of the next charge with a weakly bound carrier added.", "The charges +3 and +2 are stable by 0.07 eV at most, which is within this method's error, so they may not all be stable.", "The chemical potentials rest on energies at 0 K in r²SCAN+rVV10, by our DFT code, of the elements, the host and any competing phases, each relaxed within its symmetry and searched for lower magnetic states in small cells. Those phases were picked from lists of known and predicted crystals by earlier calculations and learned potentials' estimates, so one may have been missed. Unmeasured cells that seem to be only the host with a little of the guest weren't counted."], "on HSE06": ["Our DFT code then relaxed the perfect cell and seven of the defect's structures in HSE06, on the same lattice but without dispersion forces. The perfect cell's atoms hardly moved. The valence-band top is the perfect cell's highest level, moved by HSE06's step from its k-point to the true top, and the gap of 0.7 eV is HSE06's by our DFT code.", "At each structure's end our DFT code searched for a lower electronic state, with the net spin free. The atoms were held in that search, so it can miss a state that is lower only once they have moved. At a charge of 0 it found a state 1.04 eV lower, with a net moment of 4.0 μB, which isn't counted, since a carrier is in a band or a wide orbital there, which gains too much by exchange with itself in so small a cell.", "With r²SCAN+rVV10, VASP also relaxed the states that are stable or nearly so in a larger supercell, of 128 atoms whose images lie 17.4 Å apart, and corrected them likewise. That changed their energies by +0.06 eV at +4, +0.08 eV at +3, +0.07 eV at +2 and +0.06 eV at +1. In that cell they and the perfect crystal were last relaxed with four k-points in place of one, which by itself changed their energies by up to 0.07 eV, except that a state with a trapped or a widely spread carrier kept one, and takes that change from a state without it. HSE06 wasn't run in that cell, and its energies at those charges are given the same changes. Any other charge takes the change of the nearest one that was repeated without a trapped carrier. Where its own electron is spread and not trapped, that state takes the change of the one without it.", "As the Fermi level rises through the gap, the defect's charge goes from +4 to +3, then +2, then +1, then 0. (+4/+3) lies 0.13 eV above the valence-band top and 0.59 eV below the conduction-band bottom. (+3/+2) lies 0.15 eV above the valence-band top and 0.57 eV below the conduction-band bottom. (+2/+1) lies 0.34 eV above the valence-band top and 0.38 eV below the conduction-band bottom. (+1/0) isn't settled: at a charge of 0, a further electron may well be held like the one before it, but this method can't show by how much. It isn't known whether the defect can turn negative.", "Counting from the valence-band top, the study from r²SCAN+rVV10's energies, in the same gap, has (+4/+3) at 0.26 eV; (+3/+2) at 0.26 eV; (+2/+1) at 0.40 eV; (+1/0) not settled.", "At a charge of +4, it has 6 Se at 2.50 to 2.58 Å, where Pb had 6 Se at 3.07 Å. At a charge of +3, with one unpaired electron and 78% of the atoms' spin on one W, it has 6 Se at 2.57 to 2.61 Å, where Pb had 6 Se at 3.07 Å. At a charge of +2, with two unpaired electrons and 78% of the atoms' spin on one W, it has 6 Se at 2.60 to 2.66 Å, where Pb had 6 Se at 3.07 Å. At a charge of +1, with three unpaired electrons and 79% of the atoms' spin on one W, it has 6 Se at 2.63 to 2.71 Å, where Pb had 6 Se at 3.07 Å.", "The defect's own relaxation in HSE06 gained 0.03 eV at +4, 0.00 eV at +3, 0.01 eV at +2, 0.01 eV at +1 and 0.03 eV at 0.", "At a charge of +2 the defect can capture an electron from the conduction-band bottom, which frees 0.38 eV. The atoms then move, by 3.6 amu^½ Å in mass-weighted distance, and give 0.26 eV to phonons, so the emission peaks at 0.12 eV. Of that relaxation, 0.09 eV is the correction for the cell's size, mostly for the ions' polarisation beyond it. The motion and its forces are only those within the cell. By the forces that set off that motion, the phonons' mean energy is 17 meV, and so the Huang–Rhys factor is 15. That makes the band 0.16 eV wide at half its height in the cold, and 0.28 eV at 300 K. The two states' parabolas cross 0.01 eV up, which is the classical barrier to capture without light. Any error in HSE06's gap passes into these energies. Stiff modes rule the phonons' mean energy, so the Huang–Rhys factor is a lower bound. This isn't the light of a transition within W's own d or f shells, which wasn't calculated. By these energies so much of what the capture frees goes to phonons that it would hardly give light, so its peak and width are only for information. This hybrid's light, as it's calculated here, wasn't checked against measurement.", "Where W has a partly filled d or f shell, its levels are less sure, since its starting structures and spins come from semilocal functionals, and a hybrid too can misplace such a shell. That near the valence-band top, and at so high a charge, (+4/+3) and (+3/+2) may not lie in the gap at all, given the error of the correction for the cell's size.", "These further numbers aren't settled. Another state at a charge of 0 isn't counted, since some of the charge is in a band. If it is counted, then by HSE06's own states, at +4, +3, +2, +1 and 0, (+1/0) lies 0.30 eV inside the conduction band. The energy of so spread an electron depends on the cell. At its one k-point, the perfect crystal's lowest empty level lies 0.36 eV above the conduction-band bottom, and the electron gains up to 0.08 eV by exchange with itself.", "The charges +3 and +2 are stable by 0.10 eV at most, which is within this method's error, so they may not all be stable."], "on DD-RSH-CAM": ["Our DFT code then relaxed the perfect cell and seven of the defect's structures in DD-RSH-CAM, on the same lattice but without dispersion forces. The perfect cell's atoms hardly moved. The valence-band top is the perfect cell's highest level, moved by DD-RSH-CAM's step from its k-point to the true top, and the gap of 0.5 eV is DD-RSH-CAM's by our DFT code. DD-RSH-CAM's share of exact exchange falls from 100% at short range to 6% at long range, which is the inverse of the crystal's electronic permittivity, and is half way between at 0.4 Å.", "At each structure's end our DFT code searched for a lower electronic state, with the net spin free. The atoms were held in that search, so it can miss a state that is lower only once they have moved. At a charge of 0 it found a state 1.09 eV lower, with a net moment of 2.0 μB, which isn't counted, since a carrier is in a band or a wide orbital there, which gains too much by exchange with itself in so small a cell.", "With r²SCAN+rVV10, VASP also relaxed the states that are stable or nearly so in a larger supercell, of 128 atoms whose images lie 17.4 Å apart, and corrected them likewise. That changed their energies by +0.06 eV at +4, +0.08 eV at +3, +0.07 eV at +2 and +0.06 eV at +1. In that cell they and the perfect crystal were last relaxed with four k-points in place of one, which by itself changed their energies by up to 0.07 eV, except that a state with a trapped or a widely spread carrier kept one, and takes that change from a state without it. DD-RSH-CAM wasn't run in that cell, and its energies at those charges are given the same changes. Any other charge takes the change of the nearest one that was repeated without a trapped carrier. Where its own electron is spread and not trapped, that state takes the change of the one without it.", "As the Fermi level rises through the gap, the defect's charge goes from +4 to +3, then +2, then +1, then 0. (+4/+3) lies 0.01 eV above the valence-band top and 0.52 eV below the conduction-band bottom. (+3/+2) lies 0.02 eV above the valence-band top and 0.52 eV below the conduction-band bottom. (+2/+1) lies 0.17 eV above the valence-band top and 0.37 eV below the conduction-band bottom. (+1/0) isn't settled: at a charge of 0, a further electron may well be held like the one before it, but this method can't show by how much. It isn't known whether the defect can turn negative.", "Counting from the valence-band top, the study from r²SCAN+rVV10's energies, in HSE06's gap of 0.7 eV, has (+4/+3) at 0.26 eV; (+3/+2) at 0.26 eV; (+2/+1) at 0.40 eV; (+1/0) not settled. That puts (+4/+3) 0.46 eV, (+3/+2) 0.46 eV and (+2/+1) 0.32 eV below HSE06's conduction-band bottom.", "At a charge of +4, it has 6 Se at 2.51 to 2.58 Å, where Pb had 6 Se at 3.07 Å. At a charge of +3, with one unpaired electron and 78% of the atoms' spin on one W, it has 6 Se at 2.58 to 2.61 Å, where Pb had 6 Se at 3.07 Å. At a charge of +2, with two unpaired electrons and 79% of the atoms' spin on one W, it has 6 Se at 2.61 to 2.66 Å, where Pb had 6 Se at 3.07 Å. At a charge of +1, with three unpaired electrons and 79% of the atoms' spin on one W, it has 6 Se at 2.63 to 2.71 Å, where Pb had 6 Se at 3.07 Å.", "The defect's own relaxation in DD-RSH-CAM gained 0.03 eV at +4, 0.00 eV at +3, 0.01 eV at +2, 0.01 eV at +1 and 0.03 eV at 0.", "At a charge of +2 the defect can capture an electron from the conduction-band bottom, which frees 0.37 eV. The atoms then move, by 3.5 amu^½ Å in mass-weighted distance, and give 0.22 eV to phonons, so the emission peaks at 0.14 eV. Of that relaxation, 0.08 eV is the correction for the cell's size, mostly for the ions' polarisation beyond it. The motion and its forces are only those within the cell. By the forces that set off that motion, the phonons' mean energy is 17 meV, and so the Huang–Rhys factor is 13. That makes the band 0.15 eV wide at half its height in the cold, and 0.26 eV at 300 K. The two states' parabolas cross 0.02 eV up, which is the classical barrier to capture without light. Any error in DD-RSH-CAM's gap passes into these energies. Stiff modes rule the phonons' mean energy, so the Huang–Rhys factor is a lower bound. This isn't the light of a transition within W's own d or f shells, which wasn't calculated. By these energies so much of what the capture frees goes to phonons that it would hardly give light, so its peak and width are only for information. This hybrid's light, as it's calculated here, wasn't checked against measurement.", "Where W has a partly filled d or f shell, its levels are less sure, since its starting structures and spins come from semilocal functionals, and a hybrid too can misplace such a shell. That near the valence-band top, and at so high a charge, (+4/+3), (+3/+2) and (+2/+1) may not lie in the gap at all, given the error of the correction for the cell's size.", "These further numbers aren't settled. Another state at a charge of 0 isn't counted, since some of the charge is in a band. If it is counted, then by DD-RSH-CAM's own states, at +4, +3, +2, +1 and 0, (+1/0) lies 0.30 eV inside the conduction band. The energy of so spread an electron depends on the cell. At its one k-point, the perfect crystal's lowest empty level lies 0.36 eV above the conduction-band bottom, and the electron gains up to 0.10 eV by exchange with itself.", "The charges +3 and +2 are stable by 0.08 eV at most, which is within this method's error, so they may not all be stable."]}, "run_times": ["HSE06 single point, with a search for lower states, in our DFT code, 2 runs (54 atoms): 607 to 823 s each on 8 vCPUs (AMD EPYC, Intel Xeon).", "HSE06 relaxation, with a search for lower states, in our DFT code, 8 runs (54 atoms): 148 to 4,326 s each on 8 vCPUs (AMD EPYC, Intel Xeon).", "HSE06 band edges of the host in our DFT code (2 atoms): 20 s on 16 vCPUs (Intel Xeon).", "DD-RSH-CAM single point, with a search for lower states, in our DFT code, 2 runs (54 atoms): 365 to 502 s each on 8 vCPUs (AMD EPYC).", "DD-RSH-CAM relaxation, with a search for lower states, in our DFT code, 8 runs (54 atoms): 186 to 2,519 s each on 8 vCPUs (AMD EPYC, Intel Xeon).", "DD-RSH-CAM band edges of the host in our DFT code (2 atoms): 16 s on 16 vCPUs (Intel Xeon).", "HSE06 single point of a reference in our DFT code, 2 runs (1 atoms): 13 to 14 s each on 8 vCPUs (AMD EPYC, Intel Xeon).", "r²SCAN+rVV10 single point, with a search for lower states, in our DFT code, 5 runs (54 atoms): 60 to 316 s each on 8 vCPUs (AMD EPYC, Intel Xeon).", "r²SCAN+rVV10 single point of a reference in our DFT code, 2 runs (1 atoms): 3 to 4 s each on 8 vCPUs (AMD EPYC).", "G₀W₀ of the host in our DFT code (2 atoms): 42 s on 16 vCPUs (Intel Xeon).", "G₀W₀ of a doped supercell in our DFT code (54 atoms): 109 s on 16 vCPUs (AMD EPYC)."]}